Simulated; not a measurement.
{"formula": "Sr9Cu2Zn4O14", "space_group": "C2/m", "property": "point defect", "of": {"defect": "Cu on Zn's site", "site": ["Zn", "4i", 0.3975, 0, 0.4616]}, "method": {"name": "HSE06 supercell at one k-point, with the atoms held where r²SCAN left them after a search in PBEsol, and corrected for its size", "program": "VASP 6.6.1, with our DFT code for the band gap and the permittivities, and pydefect 0.10.1 for the correction"}, "notes": ["Where Cu has a partly filled d or f shell, its levels are less sure, since its structures and spins come from semilocal functionals, and a hybrid too can misplace such a shell.", "Only the nearest neighbours are listed, so longer bonds may be left out.", "The remaining notes are on the crystal's structure and ground state.", "r²SCAN binds monovalent Cu in oxides too weakly against divalent Cu and the metal, by about 0.1 eV for each Cu atom in our test against measurement. So it makes Cu₂O unstable against CuO and Cu, though the real one is stable.", "r²SCAN puts Cu's and Ag's filled d levels too high, so such a compound's gap is typically 0.8 to 1.5 eV too narrow, and can close."], "caution": "Some of these results are doubtful; see the notes after them.", "values": {"host_band_gap_eV": 3.63, "stable_charges": [0, -1], "further_charges_may_be_stable": true, "transition_levels": [{"charges": "0/-1", "above_valence_band_eV": 2.21, "below_conduction_band_eV": 1.42}]}, "structure": {"cell": {"a": 22.109, "b": 3.614, "c": 11.298, "beta": 98.62}, "sites": [["Sr", "2a", 0, 0, 0], ["Sr", "4i", 0.0096, 0, 0.3087], ["Sr", "4i", 0.1866, 0, 0.3977], ["Sr", "4i", 0.1862, 0, 0.7251], ["Sr", "4i", 0.1934, 0, 0.0703], ["Cu", "4i", 0.3933, 0, 0.1238], ["Zn", "4i", 0.3899, 0, 0.7972], ["Zn", "4i", 0.3975, 0, 0.4616], ["O", "4i", 0.0811, 0, 0.5906], ["O", "4i", 0.0936, 0, 0.1437], ["O", "4i", 0.2974, 0, 0.7689], ["O", "4i", 0.3033, 0, 0.4297], ["O", "4i", 0.3095, 0, 0.0986], ["O", "4i", 0.4114, 0, 0.6355], ["O", "4i", 0.4748, 0, 0.1497]], "relaxed_in": "r²SCAN", "starting_structure": "a measured one from the Crystallography Open Database"}, "ground_state": {"method": "r²SCAN", "program": "our DFT code", "energy_above_hull_meV_per_atom": 2, "magnetic_order": "none"}, "notes_on_the_results": {"notes": ["Charges from +1 to −3 were calculated, in a supercell of 87 atoms whose images lie 10.8 Å apart. There, at one mean-value k-point, away from Γ, VASP relaxed 17 defect structures with PBEsol, and then, with r²SCAN, the best at each charge that the defect held. A relaxation stops, often at its first step in the second functional, once it is predicted to gain under 4 meV more in the first or 8 meV in the second, and that gain is counted. One that runs out of steps may have up to 50 meV left. The size correction (after Kumagai and Oba) uses a static permittivity of 12.0 to 13.2 by axis. Of two sites it is on the one that is lowest at a charge of −1, by 0.10 eV in PBEsol. Its other charges were started only there, and on another site its levels may differ.", "VASP then ran HSE06 on three of the defect's structures and on the perfect cell, with the atoms held. Those are the states that were stable in r²SCAN or might become so, with any other spin that lay lowest in PBEsol but that neither of the two could hold, and the hybrid hasn't tested any other charge. The valence-band top is the perfect cell's highest level, moved by r²SCAN's step from its k-point to the true top, and the gap of 3.6 eV is HSE06's by our DFT code.", "The study in r²SCAN has these doubts. At a charge of +1, but for the move of the valence-band top to HSE06's, holes are bound hardly more deeply than in the perfect crystal, if at all, and may lie on the host. So that charge isn't counted. Whether a charge more positive than 0 is stable isn't known, since that turns on an energy that this method can't give. The hybrid ran only on its structures, so a level beside a charge of +1 isn't settled here either.", "As the Fermi level rises through the gap, the defect's charge goes from 0 to −1. (0/−1) lies 2.21 eV above the valence-band top and 1.42 eV below the conduction-band bottom. No positive state was found to be stable in the gap (though the crossing (+1/0) lies only 0.38 eV inside the valence band).", "Counting from the valence-band top, the study from r²SCAN's energies, in the same gap, has (+1/0) at 0.57 eV; (0/−1) at 2.12 eV. Not all of that study's levels are settled.", "At a charge of −1, it has 3 O at 1.93 to 2.19 Å, where Zn had 4 O at 1.94 to 2.06 Å (of which 1 O is now 2.60 Å away), and lies 0.4 Å off the site. At a charge of 0, with one unpaired electron and 70% of the atoms' spin on one Cu, it has 3 O at 1.91 Å, where Zn had 4 O at 1.94 to 2.06 Å (of which 1 O is now 2.37 Å away).", "At a charge of +1, HSE06 leaves a force of 1.0 eV/Å, net of any in the perfect cell, on an atom of a localised state that misses being stable by 0.38 eV, so that state might gain up to some tenths of an eV by relaxing.", "HSE06 often makes so wide a gap too narrow, by a few tenths of an eV or, in the widest, by over 2 eV, so levels may lie further from one edge or both than is given, and one just inside the true gap may be missed."], "on_the_method": {"known_error": "This sort of defect wasn't checked systematically, but donors' levels deeper than 0.1 eV were 0.3 eV from measured ones on average, and anion vacancies' 0.5 eV."}}, "run_times": {"this_property": ["Our DFT code, r²SCAN single point (29 atoms, 40 k-points): 28 s on 4 vCPUs (AMD EPYC).", "Our DFT code, HSE06 single point with band energies (29 atoms, 40 k-points, bands at 2 k-points): 4.3 min on 32 vCPUs (AMD EPYC).", "Our DFT code, r²SCAN single point with band energies (29 atoms, 60 k-points, bands at 4 k-points): 11 s on 16 vCPUs (AMD EPYC).", "Our DFT code, r²SCAN DFPT Γ-point phonons, permittivity and Born charges with their ground state (29 atoms, 40 k-points, further k-points of its own for the field's response): 3.1 min on 16 vCPUs (AMD EPYC).", "pydefect, finite-size charge corrections, 18 runs: 2 to 3 s each on 4 vCPUs, summing to 39 s.", "Its runs, timed or not, include those on the perfect crystal, and the semilocal search for the defect's structures."]}}